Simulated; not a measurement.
{"formula": "NaLiPaSe3", "space_group": "P2_1/m", "property": "relaxed structure and formation energy", "method": {"name": "r²SCAN+rVV10", "program": "dft", "known_error": "On compounds of Pa to Cm in our tests, with or without rVV10, it missed over 50 measured formation enthalpies by 0.07 to 0.08 eV per atom and 147 volumes by 2.2% on average. Its competing phases and elements may have used any of our builds. Put on one zero, their energies agreed within 0.13 meV per atom in nine of ten, but about one magnetic run in fifty ended in another state."}, "notes": ["The values with spin–orbit coupling rest on a further run, with no atom moved and the spins started along c. All the others leave it out. With Pa to Cm we haven't tested the coupling's effect on the formation energy against measurement, and it can differ much between functionals and between programs.", "The hull is built from a list of measured and predicted phases of these elements, in the same method. Most of those were relaxed by a learned potential and then loosely by DFT, which in a few left the potential's cell as it was.", "In our tests the cohesive energies of Th to Cm missed by up to 1 eV per atom.", "A label such as Se1 counts that element's sites, in the structure's order.", "The formation energy is relative to bcc Na, bcc Li, tetragonal Pa and trigonal Se.", "Our list of phases has no other structure of this formula, so none was compared.", "Few compounds of Pa have been made, so a missing competing phase is likelier than usual.", "A partly filled 5f shell has several states in r²SCAN, and a calculation can end in one that is up to 0.1 eV per atom above the lowest, with another gap and another ranking of the magnetic orders.", "The moments on protactinium are the spins alone, without the orbital moment, which opposes the spin and is usually as large or larger. The real moments on protactinium, and their order, may be quite different, or they may vanish.", "Protactinium has no stable isotope, so this crystal is radioactive.", "Its gap is called direct or indirect in the zone of the magnetic cell, which is twice as large as the crystal's primitive cell and folds its bands. r²SCAN puts the filled 5f levels of protactinium too high and the empty ones too low, so the real gap may be much wider than r²SCAN's.", "With spin–orbit coupling a gap in r²SCAN+rVV10 is usually too narrow, so it needn't be nearer the real one than the gap without.", "r²SCAN+rVV10 can choose the wrong magnetic order, or give one to a crystal that really has none."], "caution": "Some of these results are doubtful; see the notes after them.", "values": {"formation_energy_eV_per_atom": -1.526, "energy_above_hull_meV_per_atom": 33, "cohesive_energy_eV_per_atom": 4.48, "band_gap_eV": 0.69, "gap_is_direct": false, "least_direct_gap_eV": 0.71, "density_g_per_cm3": 5.57, "volume_Å3_per_atom": 24.74, "magnetic_order": "antiferromagnetic", "kind_of_order_is_decided_in_this_method": true, "net_moment_μB_per_formula_unit": 0.0, "formation_energy_with_spin_orbit_eV_per_atom": -1.524, "band_gap_with_spin_orbit_eV": 0.55, "dimensions_of_bonding": 3, "is_polar": false, "nearest_neighbours_Å": {"Li–Se": 2.69, "Pa–Se": 2.73, "Na–Se": 2.91}, "neighbours": {"Na": "6 Se at 2.91 to 3.10 Å [NaSe₆ octahedron, angles 85 to 94°]", "Li": "6 Se at 2.69 to 3.21 Å [LiSe₆ octahedron, uneven bonds, angles 80 to 103°]", "Pa": "6 Se at 2.73 to 2.97 Å [PaSe₆ octahedron, angles 83 to 96°]", "Se1": "3 Li (2 at 2.69 and 1 at 2.70 Å), 1 Pa at 2.73 Å and 2 Na at 2.91 Å", "Se2": "2 Pa at 2.82 Å, 3 Li (1 at 2.87 and 2 at 3.21 Å) and 1 Na at 2.93 Å", "Se3": "3 Pa (2 at 2.95 and 1 at 2.97 Å) and 3 Na (1 at 3.03 and 2 at 3.10 Å)"}, "shortest_distances_of_other_pairs_Å": {"Li–Li": 3.69, "Na–Li": 3.7, "Li–Pa": 3.81}, "lowest_mixture_of_other_formulas": [{"formula": "Li2PaSe3", "space_group": "Fddd", "share_of_atoms": 0.5, "formation_energy_eV_per_atom": -1.537, "structure_is_by_analogy": true}, {"formula": "Na2PaSe3", "space_group": "C2/m", "share_of_atoms": 0.5, "formation_energy_eV_per_atom": -1.581, "structure_is_from": "OQMD"}], "energy_above_that_mixture_meV_per_atom": 33}, "structure": {"cell": {"a": 7.171, "b": 4.202, "c": 9.856, "beta": 91.41}, "sites": [["Na", "2e", 0.0853, 0.25, 0.179], ["Li", "2e", 0.7895, 0.25, 0.4811], ["Pa", "2e", 0.4061, 0.25, 0.8117], ["Se", "2e", 0.0822, 0.25, 0.6593], ["Se", "2e", 0.4352, 0.25, 0.3383], ["Se", "2e", 0.7303, 0.25, 0.0059]], "relaxed_in": "r²SCAN+rVV10", "before_relaxation": {"source": "a calculated one from the Alexandria database", "space_group": "P2_1/m", "cell": {"a": 7.494, "b": 4.194, "c": 10.44, "beta": 100.62}, "sites": [["Na", "2e", 0.1242, 0.25, 0.1804], ["Li", "2e", 0.8472, 0.25, 0.4368], ["Pa", "2e", 0.3764, 0.25, 0.8293], ["Se", "2e", 0.0342, 0.25, 0.6723], ["Se", "2e", 0.5099, 0.25, 0.3174], ["Se", "2e", 0.7306, 0.25, 0.0041]]}}, "notes_on_the_results": {"notes": ["DFT reaches this structure both by itself and after a learned potential has taken the relaxation's first steps. No distortion of lower symmetry was looked for, except any that an order of spins or orbitals brings, so the crystal may be unstable against one.", "The crystal's relaxation moved far from the starting structure.", "Through its 6 Se, Na shares edges with 4 Na, 3 Li and 5 Pa, and corners with 3 Li and 3 Pa. Through its 6 Se, Li shares edges with 3 Na, 6 Li and 3 Pa, and corners with 3 Na and 3 Pa. Through its 6 Se, Pa shares edges with 5 Na, 3 Li and 4 Pa, and corners with 3 Na and 3 Li.", "Spin–orbit coupling changes the gap by at most a third, and on average narrows the direct gaps by under a third of the least one, so the bands are taken not to be inverted by it. Its band edges weren't searched for again with spin–orbit coupling, so its gap with that may be too wide."]}, "run_times": {"relaxation_and_ground_state": ["The learned potential PET-MAD, first guess at the structure, which DFT may not use (12 atoms): 10 s on 4 vCPUs (Intel Xeon).", "r²SCAN+rVV10 single point, 2 runs (12 atoms, spin-polarised): 34 s (30 k-points) and 42 s (36 k-points) on 4 vCPUs (Intel Xeon).", "r²SCAN+rVV10 single point, 39 runs: from 9 s (12 atoms, 144 k-points, light settings) to 69 s (24 atoms, 80 k-points, spin-polarised, light settings) on 16 vCPUs (Intel Xeon), summing to 20 min.", "r²SCAN+rVV10 relaxation, 12 runs (spin-polarised): from 19 s (12 atoms, 36 k-points, 7 steps) to 2.6 min (24 atoms, 72 k-points, 2 steps) on 16 vCPUs, summing to 14 min.", "r²SCAN+rVV10 single point, 3 runs (24 atoms, 72 k-points, spin-polarised): from 60 s (light settings) to 14 min on 16 vCPUs, summing to 23 min.", "r²SCAN+rVV10 relaxation (24 atoms, 36 k-points, spin-polarised, 4 steps): 10 min on 32 vCPUs (Intel Xeon).", "r²SCAN+rVV10 single point with band energies, 3 runs (24 atoms, spin-polarised): from 40 s (24 k-points, bands at 12 k-points) to 2.5 min (72 k-points, bands at 129 k-points) on 16 vCPUs (Intel Xeon), summing to 4.9 min.", "r²SCAN+rVV10+SOC single point with band energies (24 atoms, 24 k-points, bands at 12 k-points): 2.0 min on 16 vCPUs (Intel Xeon).", "Together these used 23 vCPU-hours."]}}